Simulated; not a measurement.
{"formula": "Zr3CdH", "space_group": "Pm-3m", "property": "relaxed structure and formation energy", "method": {"name": "r²SCAN", "program": "dft", "known_error": "On compounds other than oxides and halides in our tests, it missed measured formation enthalpies by 0.06 eV per atom and volumes by 1.6% on average. Its competing phases and elements may have used any of our builds. Put on one zero, their energies agreed within 0.13 meV per atom in nine of ten, but about one magnetic run in fifty ended in another state."}, "notes": ["A learned potential took the relaxation's first steps, and DFT finished it. No distortion of lower symmetry was looked for, except any that an order of spins or orbitals brings, so the crystal may be unstable against one.", "The hull is built from a list of measured and predicted phases of these elements, in the same method. Most of those were relaxed by a learned potential and then loosely by DFT, which in a few left the potential's cell as it was.", "In our tests the cohesive energies of 22 transition metals missed by 0.4 eV per atom on average, and a compound carries its elements' errors in proportion.", "The states at the Fermi level are averaged over about 0.1 eV.", "The formation energy leaves out zero-point energy, which matters with so much hydrogen.", "The formation energy is relative to ω-Zr (lower in r²SCAN than its usual form), hcp Cd and H₂ molecules.", "Our list of phases has no other structure of this formula, so none was compared."], "values": {"formation_energy_eV_per_atom": -0.263, "energy_above_hull_meV_per_atom": 8, "cohesive_energy_eV_per_atom": 4.36, "band_gap_eV": 0.0, "states_at_fermi_level_per_eV_per_atom": 0.4, "unenhanced_sommerfeld_coefficient_mJ_per_K2_per_mol_of_atoms": 0.94, "density_g_per_cm3": 7.19, "volume_Å3_per_atom": 17.88, "magnetic_order": "none", "dimensions_of_bonding": 3, "is_polar": false, "nearest_neighbours_Å": {"Zr–H": 2.24, "Zr–Cd": 3.16}, "neighbours": {"Zr": "2 H at 2.24 Å (180° apart), 8 Zr at 3.16 Å and 4 Cd at 3.16 Å", "Cd": "12 Zr at 3.16 Å [cuboctahedron]", "H": "6 Zr at 2.24 Å [HZr₆ octahedron]"}, "lowest_mixture_of_other_formulas": [{"formula": "Zr2Cd", "space_group": "I4/mmm", "share_of_atoms": 0.6, "formation_energy_eV_per_atom": -0.128, "structure_is_from": "the Materials Project"}, {"formula": "ZrH", "space_group": "P4_2/mmc", "share_of_atoms": 0.4, "formation_energy_eV_per_atom": -0.487, "structure_is_from": "the Materials Project"}], "energy_above_that_mixture_meV_per_atom": 8}, "structure": {"cell": {"a": 4.471}, "sites": [["Zr", "3c", 0, 0.5, 0.5], ["Cd", "1a", 0, 0, 0], ["H", "1b", 0.5, 0.5, 0.5]], "relaxed_in": "r²SCAN", "before_relaxation": {"source": "a calculated one from the Alexandria database", "space_group": "Pm-3m", "cell": {"a": 4.484}, "sites": [["Zr", "3c", 0, 0.5, 0.5], ["Cd", "1a", 0, 0, 0], ["H", "1b", 0.5, 0.5, 0.5]]}}, "notes_on_the_results": {"notes": ["The relaxed crystal is itself among the listed phases, one from Alexandria.", "No lower state came from starting with parallel spins."]}, "run_times": {"relaxation_and_ground_state": ["The learned potential PET-MAD, first guess at the structure, which DFT may not use (5 atoms): 16 s on 4 vCPUs (AMD EPYC).", "r²SCAN single point, 5 runs (5 atoms): from 2 s (500 k-points, light settings) to 3 s (500 k-points, spin-polarised, light settings) on 4 vCPUs (AMD EPYC), summing to 14 s.", "r²SCAN relaxation (5 atoms, 500 k-points, 5 steps): 4 s on 4 vCPUs (AMD EPYC).", "r²SCAN single point with band energies (5 atoms, 500 k-points, bands at 118 k-points): 5 s on 4 vCPUs (AMD EPYC).", "Together these used 2.6 vCPU-minutes."]}}